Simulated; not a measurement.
{"formula": "Mg3ZnO4", "space_group": "Pm-3m", "property": "point defect", "of": {"defect": "Zn on Mg's site"}, "method": {"name": "r²SCAN supercell at one k-point, searched from several starting structures in PBEsol, corrected for its size, and set against HSE06's band edges", "program": "VASP 6.6.1, with our DFT code for the band edges and the permittivity, and pydefect 0.10.1 for the correction", "known_error": "This sort of defect wasn't checked systematically, but donors' levels deeper than 0.1 eV were 0.4 eV from measured ones on average, and anion vacancies' 0.6 eV; formation energies were 0.5 eV off for Schottky and Frenkel pairs, nearly all in halides, and a like calculation of neutral oxygen vacancies was 0.8 eV off."}, "notes": ["O₂ is taken as no richer than at 1000 K and 1 bar, and all else is at 0 K.", "An electron that might trap itself beside it wasn't sought. Only the nearest neighbours are listed, so longer bonds may be left out. HSE06 often makes so wide a gap too narrow, by a few tenths of an eV or, in the widest, by over 2 eV, so levels may lie further from one edge or both than is given, and one just inside the true gap may be missed. The edges' error also passes into the formation energies of charged states, and of those with a shallow or localised carrier.", "The remaining notes are on the crystal's structure and ground state.", "The gap in r²SCAN is typically 20 to 30% too narrow, by our tests."], "caution": "Some of these results are doubtful; see the notes after them.", "structure": {"cell": {"a": 4.223}, "sites": [["Mg", "3c", 0, 0.5, 0.5], ["Zn", "1a", 0, 0, 0], ["O", "1b", 0.5, 0.5, 0.5], ["O", "3d", 0.5, 0, 0]], "relaxed_in": "r²SCAN", "starting_structure": "a calculated one from the Materials Project"}, "values": {"host_band_gap_eV": 4.2, "stable_charges": [0], "transition_levels": [], "formation_energy_with_fermi_level_at_valence_band_top_eV": {"0": 0.29}, "formation_energy_with_fermi_level_in_mid_gap_eV": 0.29, "growth_for_these_energies": {"favours_the_defect": "most", "chemical_potentials_from_elements_at_0_K_eV": {"Zn": 0.0, "Mg": -2.67}, "in_equilibrium_with": ["the phases into which the crystal would decompose, in its place", "solid MgO from the Materials Project", "solid ZnO from the Materials Project"]}}, "ground_state": {"method": "r²SCAN", "program": "our DFT code", "energy_above_hull_meV_per_atom": 22, "magnetic_order": "none"}, "notes_on_the_results": {"notes": ["Charges from +2 to −2 were calculated, in a supercell of 96 atoms whose images lie 10.3 Å apart. There, at one mean-value k-point, away from Γ, VASP relaxed 15 defect structures with PBEsol, and then, with r²SCAN, the best at each charge that the defect held. A relaxation stops, often at its first step in the second functional, once it is predicted to gain under 4 meV more in the first or 8 meV in the second, and that gain is counted. One that runs out of steps may have up to 50 meV left. The size correction (after Kumagai and Oba) uses a static permittivity of 12.3.", "Aligned by the mean electrostatic potential, HSE06's valence-band top lies 0.97 eV below r²SCAN's, and its conduction-band bottom 0.21 eV above r²SCAN's, whose gap is 3.02 eV with the supercell's settings. Unless it is said below, a deep level stays put while those edges move, so its depth changes by that edge's shift.", "The defect is neutral at every Fermi level, with no level in the gap.", "At a charge of 0, it has 6 O at 2.14 Å, where Mg had 6 O at 2.11 Å.", "These energies put the crystal 22 meV per atom above its competing phases of other formulas, which is within the functional's error, so it is taken as level with them, which narrows the chemical potentials' range or fixes them.", "With the Fermi level at the valence-band top, the formation energy is 3.29 eV at a charge of +2. By these runs that charge is never stable, and in a larger cell the defect may not keep it."]}, "run_times": {"this_property": ["Our DFT code, r²SCAN single point (8 atoms, 128 k-points): 4 s on 4 vCPUs (AMD EPYC).", "Our DFT code, HSE06 single point with band energies (8 atoms, 5×5×5 k-mesh, bands at 1 k-point): 11 s on 16 vCPUs (AMD EPYC).", "Our DFT code, r²SCAN single point with band energies (8 atoms, 256 k-points, bands at 4 k-points): 3 s on 4 vCPUs (Intel Xeon 6975P-C).", "Our DFT code, r²SCAN DFPT Γ-point phonons, permittivity and Born charges with their ground state (8 atoms, 128 k-points, further k-points of its own for the field's response): 25 s on 4 vCPUs (Intel Xeon 6975P-C).", "pydefect, finite-size charge corrections, 17 runs: 2 to 4 s each on 4 vCPUs, summing to 50 s.", "Its runs, timed or not, include those on the perfect crystal, and any on an element, but not those behind its hull of competing phases."]}}